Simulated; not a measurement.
{"material": "amorphous Al₆₂La₂₆Si₁₂ oxynitride with 17% N", "family": "amorphous high-κ oxides", "design": {"base": "Al", "second": "Si", "second_percent": 12, "third": "La", "third_percent": 26, "fourth": null, "fourth_percent": 0, "nitrogen": 17}, "nominal_atomic_percent": {"Al": 25.43, "La": 10.67, "N": 10.03, "O": 48.95, "Si": 4.92}, "method": "One cell of this glass, which learned potentials quenched from the melt and DFT then relaxed. One cell's values scatter about the glass's. Springs kept the hot anions from pairing. So fast a quench leaves more disorder than a real glass has, and the composition may really crystallise or unmix. VASP then calculated the cells in r²SCAN+rVV10 at one k-point, without spin. A cell counts as relaxed if no force is over 0.15 eV/Å. A learned potential proposes how the ions follow a strain or a field, and directions in which it slides are pinned. That can leave one cell's modulus a fifth too high. The moduli are Voigt's averages, an upper bound. Neighbours are counted within 1.32 times the cation's usual distance to its three nearest anions, and their means are over the cations. The mean bond length averages each kind of bond's median. The formation energy is from the elements' crystals and molecules, whose runs had their own cutoff and k-meshes, with no correction. The electrons' responses are plain r²SCAN's. The spectrum is of independent electrons on a finer mesh, with the empty bands raised by HSE06's shift. Tauc's line is fitted where α is 30,000 to 200,000 per cm, and no gap is given where it ends well below the cells' lowest transitions. The index is at 633 nm, from ε∞ in a finite field, with that spectrum's dispersion.", "check_against_measurements": {"summary": "Against measurements on dense films and bulk glasses of oxides and oxynitrides, this method's mean error, and its root-mean-square error in a change, were: density 1% low and 5% (45 cases); Young's modulus 18% low and 21% (29 cases); index 1% high and 3% (34 cases); dielectric constant κ 3% low and 37% (76 cases); Tauc gap 13% low and 23% (31 cases, and 1 with no value). Over amorphous materials of all sorts, they were 1% high and 2% for 50 bond lengths, and 1% high and 13% for 53 coordination numbers. No formation energy or thermal conductivity was compared.", "properties": {"density": {"bar": "met", "least_change_taken_as_resolved": "12%"}, "Young's modulus": {"bar": "missed, with an error in a change of 21% (23% among films), against a bar of 11% and 64% for predicting no change", "least_change_taken_as_resolved": "26%"}, "refractive index": {"bar": "missed, with an error in a change of 4.1% among films, against a bar of 3.5% and 19% for predicting no change", "least_change_taken_as_resolved": "7%"}, "dielectric constant κ": {"bar": "missed, with an error in a change of 37% (45% among films), against a bar of 15% and 90% for predicting no change", "least_change_taken_as_resolved": "57%"}, "Tauc gap": {"bar": "missed, with an error in a change of 23%, against a bar of 9% and 39% for predicting no change", "least_change_taken_as_resolved": "26%"}, "mean bond length": {"bar": "missed, with an error in a change of 2.7% among films, against a bar of 2% and 22% for predicting no change", "least_change_taken_as_resolved": "4%"}, "mean coordination number": {"bar": "missed, with an error in a change of 13% (15% among films), against a bar of 10% and 69% for predicting no change", "least_change_taken_as_resolved": "17%"}}}, "atoms_in_the_cell": {"Al": 25, "La": 11, "N": 10, "O": 49, "Si": 5}, "density_g_per_cm3": 4.352, "youngs_modulus_gpa": 125.012, "mean_coordination": 5.341, "mean_bond_length_angstrom": 2.103, "formation_energy_ev_per_atom": -3.008, "static_dielectric_constant": 14.555, "refractive_index": 1.882, "tauc_gap_ev": 5.222, "bulk_modulus_gpa": 111.147, "shear_modulus_gpa": 47.622, "electronic_dielectric_constant": 3.464, "hse06_gap_between_levels_at_gamma_ev": 4.331, "failures": [], "structure_from_the_learned_potential": {"cubic_cell_side_angstrom": 10.774, "positions_angstrom": {"Al": [[3.527, 10.528, 9.266], [10.419, 1.562, 6.261], [9.68, 0.194, 3.987], [1.778, 6.062, 3.964], [0.355, 4.821, 1.35], [10.485, 8.116, 5.415], [1.972, 3.021, 5.374], [1.726, 10.614, 6.1], [8.923, 3.209, 2.268], [8.773, 8.218, 2.838], [5.895, 0.382, 2.439], [3.357, 5.841, 1.265], [7.893, 3.175, 7.019], [7.985, 8.52, 0.484], [4.837, 10.0, 4.417], [5.434, 9.097, 6.966], [2.775, 2.472, 7.878], [9.608, 5.919, 3.509], [6.135, 4.185, 9.323], [6.157, 4.239, 1.164], [0.622, 10.635, 8.74], [3.674, 9.34, 1.185], [4.292, 1.843, 0.413], [2.023, 8.35, 8.189], [1.873, 2.485, 10.297]], "La": [[5.048, 3.039, 4.128], [9.76, 2.844, 9.698], [7.122, 6.389, 6.134], [0.626, 8.155, 0.699], [3.724, 5.557, 6.629], [1.515, 1.27, 2.462], [5.152, 7.437, 9.526], [10.562, 4.985, 6.822], [6.502, 0.677, 9.481], [5.501, 7.093, 3.204], [8.789, 8.968, 8.182]], "N": [[9.453, 1.33, 2.413], [1.242, 8.669, 6.221], [6.136, 0.525, 4.257], [1.652, 3.771, 8.842], [3.741, 7.999, 7.154], [9.331, 9.485, 1.351], [1.787, 5.764, 2.187], [3.499, 1.657, 9.331], [6.785, 5.39, 10.594], [3.275, 10.062, 5.249]], "O": [[0.11, 6.53, 4.616], [7.058, 9.175, 9.968], [8.396, 4.572, 6.113], [7.195, 8.073, 1.966], [4.978, 1.798, 2.095], [7.19, 2.965, 8.628], [0.65, 5.742, 10.549], [4.796, 9.706, 2.639], [9.357, 7.451, 6.604], [1.71, 6.474, 8.267], [9.558, 9.164, 4.186], [10.288, 0.074, 7.403], [3.013, 7.257, 4.532], [9.5, 2.583, 7.419], [5.352, 5.348, 4.898], [6.96, 10.486, 6.818], [8.145, 6.772, 3.974], [3.537, 3.176, 6.463], [5.491, 5.264, 8.119], [0.184, 3.092, 5.434], [8.749, 0.947, 5.276], [1.999, 4.846, 5.215], [6.715, 2.315, 6.051], [8.82, 0.829, 10.377], [2.199, 10.263, 8.004], [4.435, 10.721, 0.205], [4.987, 10.068, 8.397], [0.344, 8.923, 9.168], [2.805, 2.454, 0.998], [0.527, 3.139, 0.76], [9.179, 4.555, 0.663], [8.846, 7.219, 10.395], [6.608, 7.951, 7.714], [7.129, 0.302, 1.264], [4.081, 7.544, 1.252], [3.009, 8.812, 9.898], [9.031, 5.1, 8.88], [10.082, 4.341, 2.959], [9.936, 7.005, 2.18], [5.652, 8.596, 5.18], [5.551, 3.065, 10.666], [2.771, 2.377, 3.973], [7.223, 3.582, 2.405], [2.054, 9.805, 1.672], [1.636, 1.587, 6.738], [3.27, 5.592, 10.265], [4.778, 4.994, 1.991], [0.459, 0.457, 4.805], [0.779, 1.124, 9.897]], "Si": [[1.824, 5.363, 9.486], [8.464, 5.62, 10.325], [8.779, 0.306, 1.174], [2.886, 8.448, 5.703], [7.122, 0.794, 5.593]]}}, "structure_relaxed_by_dft": {"cubic_cell_side_angstrom": 10.762, "positions_angstrom": {"Al": [[3.506, 10.521, 9.268], [10.402, 1.555, 6.249], [9.673, 0.187, 3.977], [1.775, 6.044, 3.966], [0.329, 4.828, 1.343], [10.484, 8.109, 5.409], [1.978, 3.007, 5.374], [1.728, 10.604, 6.099], [8.912, 3.182, 2.305], [8.772, 8.2, 2.828], [5.874, 0.38, 2.417], [3.347, 5.822, 1.263], [7.892, 3.179, 7.009], [7.971, 8.502, 0.481], [4.842, 9.987, 4.408], [5.426, 9.102, 6.952], [2.784, 2.471, 7.873], [9.598, 5.905, 3.514], [6.145, 4.187, 9.311], [6.151, 4.228, 1.164], [0.609, 10.624, 8.743], [3.655, 9.334, 1.187], [4.279, 1.857, 0.406], [2.007, 8.338, 8.178], [1.869, 2.489, 10.282]], "La": [[5.05, 3.04, 4.124], [9.741, 2.835, 9.699], [7.131, 6.389, 6.125], [0.635, 8.141, 0.685], [3.732, 5.555, 6.619], [1.507, 1.3, 2.446], [5.13, 7.454, 9.501], [10.558, 4.972, 6.815], [6.483, 0.672, 9.48], [5.485, 7.087, 3.194], [8.773, 8.958, 8.179]], "N": [[9.445, 1.321, 2.411], [1.251, 8.664, 6.225], [6.154, 0.511, 4.233], [1.64, 3.769, 8.813], [3.74, 7.979, 7.167], [9.319, 9.462, 1.355], [1.784, 5.727, 2.19], [3.489, 1.659, 9.336], [6.782, 5.392, 10.591], [3.301, 10.053, 5.282]], "O": [[0.118, 6.524, 4.614], [7.042, 9.161, 9.958], [8.396, 4.562, 6.082], [7.185, 8.051, 1.961], [4.975, 1.809, 2.08], [7.187, 2.953, 8.615], [0.648, 5.745, 10.532], [4.772, 9.696, 2.635], [9.359, 7.449, 6.605], [1.704, 6.463, 8.246], [9.556, 9.148, 4.179], [10.269, 0.081, 7.402], [3.007, 7.248, 4.534], [9.503, 2.597, 7.41], [5.348, 5.349, 4.895], [6.929, 10.49, 6.818], [8.138, 6.769, 3.968], [3.549, 3.175, 6.456], [5.504, 5.27, 8.105], [0.19, 3.074, 5.411], [8.745, 0.942, 5.271], [1.999, 4.828, 5.218], [6.713, 2.321, 6.036], [8.815, 0.795, 10.345], [2.186, 10.252, 8.011], [4.424, 10.709, 0.214], [4.964, 10.045, 8.398], [0.334, 8.904, 9.154], [2.8, 2.488, 0.995], [0.52, 3.147, 0.739], [9.186, 4.573, 0.66], [8.845, 7.221, 10.37], [6.6, 7.953, 7.699], [7.125, 0.302, 1.258], [4.044, 7.536, 1.257], [2.988, 8.807, 9.908], [9.006, 5.093, 8.854], [10.072, 4.327, 2.962], [9.931, 6.979, 2.171], [5.646, 8.579, 5.176], [5.55, 3.065, 10.644], [2.779, 2.359, 3.974], [7.218, 3.574, 2.408], [2.031, 9.816, 1.674], [1.647, 1.588, 6.73], [3.263, 5.585, 10.249], [4.776, 4.991, 1.988], [0.461, 0.448, 4.812], [0.779, 1.119, 9.903]], "Si": [[1.817, 5.35, 9.467], [8.457, 5.622, 10.308], [8.775, 0.294, 1.17], [2.894, 8.437, 5.711], [7.114, 0.797, 5.579]]}}, "run_times": ["melt and quench on the learned potential PET-MAD-S 1.6 (with VASP's single points, to correct its pressure), 6 runs (100 atoms): 5,595 to 5,820 s each on 4 vCPUs (AMD EPYC).", "r²SCAN+rVV10 relaxation in VASP, 6 runs (100 atoms): 331 to 1,004 s each on 16 vCPUs (AMD EPYC).", "r²SCAN response to a field in VASP, 4 runs (100 atoms): 2,349 to 2,676 s each on 16 vCPUs (AMD EPYC).", "r²SCAN+rVV10 force constants in VASP, 4 runs (100 atoms): 669 to 1,006 s each on 16 vCPUs (AMD EPYC, Intel Xeon).", "r²SCAN+rVV10 elastic constants in VASP, 6 runs (100 atoms): 816 to 1,678 s each on 16 vCPUs (AMD EPYC, Intel Xeon).", "HSE06 levels in VASP, 4 runs (100 atoms): 192 to 321 s each on 16 vCPUs (AMD EPYC).", "r²SCAN optical spectrum in VASP, 4 runs (100 atoms): 692 to 1,147 s each on 16 vCPUs (AMD EPYC)."]}